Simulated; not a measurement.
{"formula": "LaAl2", "space_group": "Fd-3m", "property": "relaxed structure and ground state", "method": {"name": "r²SCAN", "program": "VASP 6.6.1", "in_general": "The crystal is relaxed with density functional theory in VASP, a plane-wave PAW code, using r²SCAN, a meta-GGA functional, with spin. DFT starts from a learned potential's guess (PET-MAD or PET-OMat) where that lies near the starting structure, and from the starting structure too where the guess goes far. A few collinear magnetic orders are tried wherever a moment survives, and the relaxation keeps the starting symmetry unless such an order lowers it. All this is at 0 K, for perfectly ordered crystals, without zero-point energy, spin–orbit coupling, a Hubbard U or long-range dispersion forces. VASP gives the energies, forces and stresses, and our own optimiser moves the atoms and the cell, with the stress corrected for the finite cutoff."}, "structure": {"origin_choice": 2, "cell": {"a": 8.12}, "sites": [["La", "8a", 0.125, 0.125, 0.125], ["Al", "16d", 0.5, 0.5, 0.5]], "relaxed_in": "r²SCAN", "starting_structure": "a calculated one from the Materials Project", "before_relaxation": {"space_group": "Fd-3m", "origin_choice": 2, "cell": {"a": 8.129}, "sites": [["La", "8a", 0.125, 0.125, 0.125], ["Al", "16d", 0.5, 0.5, 0.5]]}}, "values": {"volume_Å3_per_atom": 22.31, "density_g_per_cm3": 4.78, "formation_energy_eV_per_atom": -0.539, "cohesive_energy_eV_per_atom": 4.25, "band_gap_eV": 0.0, "magnetic_order": "none"}, "notes_on_the_results": {"notes": ["Relaxed LaAl₂: space group Fd-3m, 6 atoms in the primitive cell, 22.31 Å³ per atom, 4.78 g/cm³", "Neighbours: La has 12 Al at 3.37 Å and 4 La at 3.52 Å. Al has 6 Al at 2.87 Å and 6 La at 3.37 Å [icosahedron].", "Formation energy: −0.539 eV per atom, from double hcp La (space group P6_3/mmc) and fcc Al (space group Fm-3m).", "Magnetism: no moments. No lower state came from starting with parallel spins.", "Band gap (r²SCAN): none, so it is a metal. The density of states at the Fermi level, averaged over about 0.1 eV, is 0.61 per eV per atom."]}, "run_times": {"this_calculation": ["VASP, r²SCAN single point, 4 runs (6 atoms): from 31 s (6×6×6 k-mesh, light settings) to 96 s (6×6×6 k-mesh, spin-polarised, light settings) on 4 vCPUs, summing to 4.8 min.", "The learned potential PET-OMat, finite-difference Hessian to precondition DFT's relaxation (6 atoms): 8 s on 4 vCPUs (Intel Xeon).", "VASP, r²SCAN relaxation (6 atoms, 5×5×5 k-mesh, 3 steps): 2.9 min on 4 vCPUs (AMD EPYC).", "VASP, r²SCAN single point with band energies (6 atoms, 7×7×7 k-mesh, bands at 47 k-points): 2.7 min on 4 vCPUs (AMD EPYC).", "Together these used 42 vCPU-minutes."]}}